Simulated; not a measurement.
{"formula": "ScMgPt2Ga4", "space_group": "Amm2", "property": "surface energy and work function", "of": {"face": "(1 0 2)", "terminations": ["Sc, with Ga at 0.74 Å beneath it as cut", "Mg, with Ga at 0.75 Å beneath it as cut"]}, "method": {"name": "r²SCAN on a slab", "program": "dft", "known_error": "In our r²SCAN tests, work functions were 0.2 eV too low on average and up to 0.7 (37 faces of 16 crystals), and five elements' mean surface energies within 21% of measurement; compounds' are untested."}, "notes": ["The surface stress is rough: in our test on one face of a metal, it went from 0.8 to 1.9 N/m with the mesh and the thickness.", "The slab's two sides differ, so its energy and stress are their means, and any pair of numbers is in the order of the terminations.", "The slab is bare and stoichiometric. A learned potential (PET-OMat) chose its cut and starting positions, from which r²SCAN relaxed it, with its middle held. A reconstruction may have been missed, and no other thickness was tried.", "The values leave out spin–orbit coupling."], "values": {"mean_surface_energy_J_per_m2": 1.3, "work_function_eV": [3.84, 4.08], "mean_tensile_surface_stress_averaged_over_directions_N_per_m": 0.6, "outer_atoms_move_out_from_slab_middle_A": [{"Sc": -0.36}, {"Mg": -0.38}]}, "structure": {"cell": {"a": 6.84, "b": 4.135, "c": 9.582}, "sites": [["Sc", "2a", 0, 0, 0], ["Mg", "2b", 0.5, 0, 0.1566], ["Pt", "2a", 0, 0, 0.2863], ["Pt", "2b", 0.5, 0, 0.8711], ["Ga", "4c", 0.2012, 0, 0.71], ["Ga", "4c", 0.2997, 0, 0.445]], "relaxed_in": "r²SCAN", "starting_structure": "a calculated one from the Open Quantum Materials Database", "slab": {"atoms": 24, "thickness_A": 11.8, "surface_cell": {"a": 4.14, "b": 8.6, "gamma": 76.1}}}, "ground_state": {"method": "r²SCAN", "program": "dft", "energy_above_hull_meV_per_atom": 12, "magnetic_order": "none"}, "notes_on_the_results": {"notes": ["The cut breaks 11.6 Mg–Ga (2.95 to 3.08 Å), 11.6 Sc–Ga (2.96 to 3.10 Å), 5.8 Mg–Pt (2.92 Å), 5.8 Pt–Ga (2.55 to 2.56 Å), 5.8 Sc–Pt (2.91 Å) and 2.9 Ga–Ga (2.63 Å) bonds per nm², for the two new faces together.", "Another cut of this face gives 1.31 J/m², as the mean of its two sides."]}, "run_times": {"this_property": ["The learned potential PET-OMat, first guess at the structure, which DFT may not use (8 atoms): 10 s on 4 vCPUs (Intel Xeon).", "The learned potential PET-OMat, screening and relaxations of candidate slabs, 4 runs (at most 112 atoms): from 38 s (1 face) to 4.6 min (13 faces) on 16 vCPUs, summing to 6.9 min.", "r²SCAN relaxation in a fixed cell, 6 runs (cell with vacuum): from 24 s (16 atoms, 81 k-points, 5 steps) to 3.1 min (48 atoms, 25 k-points, 6 steps) on 16 vCPUs, summing to 8.0 min.", "r²SCAN single point, 11 runs: from 13 s (8 atoms, 1,960 k-points) to 1.7 min (32 atoms, 77 k-points, cell with vacuum) on 16 vCPUs, summing to 9.7 min.", "Together these used 6.6 vCPU-hours.", "These runs were for 6 cuts of its faces together."]}}